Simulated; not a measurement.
{"formula": "ZnAl2O4", "space_group": "Fd-3m", "property": "relaxed structure and ground state", "method": {"name": "r²SCAN+D4", "program": "dft", "in_general": "The crystal is relaxed with density functional theory in a plane-wave PAW code, using r²SCAN+D4, with spin. That is r²SCAN, a meta-GGA functional, with the D4 correction for dispersion forces. DFT starts from a learned potential's guess (PET-MAD or PET-OMat) where that lies near the starting structure, and from the starting structure too where the guess goes far. A few collinear magnetic orders are tried wherever a moment survives, and the relaxation keeps the starting symmetry unless such an order lowers it. All this is at 0 K, for perfectly ordered crystals, without zero-point energy, spin–orbit coupling or a Hubbard U. D4 adds an attraction between pairs of atoms, whose strength goes by their elements, their numbers of neighbours and their estimated charges, and a term for triples. For many elements the pairs' strength can change abruptly with the number of neighbours, which put steps of up to 40 meV per atom in the energies of their measured crystals as we scaled the cells. Such steps turned up with Be, Na, Mg, K, Ca, Cr, Mn, Fe, Co, Ni, Rb, Sr, Tc, Ru, Pd, In, Sn, Cs, Ba, Eu, Re, Os, Tl and Pb, though seldom with some of them. Smaller ones, of up to about 7 meV per atom, also turned up with some of the other elements, most often Mo and W."}, "values": {"volume_Å3_per_atom": 9.34, "density_g_per_cm3": 4.66, "formation_energy_eV_per_atom": -2.944, "band_gap_eV": 4.83, "least_direct_gap_eV": 4.83, "magnetic_order": "none"}, "structure": {"origin_choice": 2, "cell": {"a": 8.058}, "sites": [["Zn", "8a", 0.125, 0.125, 0.125], ["Al", "16d", 0.5, 0.5, 0.5], ["O", "32e", 0.2641, 0.2641, 0.2641]], "relaxed_in": "r²SCAN+D4", "starting_structure": "a measured one from the Crystallography Open Database", "before_relaxation": {"space_group": "Fd-3m", "origin_choice": 2, "cell": {"a": 8.085}, "sites": [["Zn", "8a", 0.125, 0.125, 0.125], ["Al", "16d", 0.5, 0.5, 0.5], ["O", "32e", 0.2644, 0.2644, 0.2644]]}}, "measured": ["Measured at an unlisted temperature: a = 8.085 Å (Popovic et al., American Mineralogist, 2009; COD 9013642). The relaxed volume is 1.0% smaller. In the measured cell, the relaxed fractional coordinates put every atom within 0.01 Å of its measured place."], "notes_on_the_results": {"notes": ["Relaxed ZnAl₂O₄: space group Fd-3m, 14 atoms in the primitive cell, 9.34 Å³ per atom, 4.66 g/cm³", "Neighbours: Zn has 4 O at 1.94 Å [ZnO₄ tetrahedron]. Al has 6 O at 1.91 Å [AlO₆ octahedron, angles 83 to 97°]. O has 3 Al at 1.91 Å and 1 Zn at 1.94 Å. The shortest Al–Al distance is 2.85 Å, Zn–Al 3.34 Å and Zn–Zn 3.49 Å.", "Formation energy: −2.944 eV per atom, from hcp Zn (space group P6_3/mmc), fcc Al (space group Fm-3m) and O₂ molecules.", "Magnetism: no moments survive from a start with parallel spins.", "Band gap (r²SCAN+D4): 4.83 eV, direct, at Γ."]}, "run_times": {"this_calculation": ["r²SCAN+D4 single point, 2 runs (14 atoms): 3 s (7×7×7 k-mesh) and 8 s (4×4×4 k-mesh, spin-polarised) on 4 vCPUs (Intel Xeon).", "r²SCAN+D4 relaxation (14 atoms, 4×4×4 k-mesh, 4 steps): 7 s on 4 vCPUs (Intel Xeon).", "r²SCAN+D4 single point with band energies, 3 runs (14 atoms, 4×4×4 k-mesh): from 5 s (bands at 32 k-points) to 5 s (bands at 8 k-points) on 4 vCPUs, summing to 15 s.", "Together these used 2.2 vCPU-minutes."]}}